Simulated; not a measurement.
{"formula": "Y6ZnSe3S2", "space_group": "C2/m", "property": "plasma frequency and Fermi velocity", "method": {"name": "r²SCAN", "program": "The DFT code and BoltzTraP2 26.3.1", "known_error": "In our tests on 28 metals, its plasma frequencies missed the measured ones by 13% in the median and were mostly too high, most of all in the magnets Fe and FeSn, at 1.7 and 2.6 times the measured."}, "notes": ["BoltzTraP2 interpolated the bands from 595 irreducible k-points. The sums over the Fermi surface are at 300 K, without spin–orbit coupling. The plasma frequency is Drude's, unscreened. All electrons are taken to have one mean free path λ, which isn't calculated. Correlations that make electrons heavier are left out."], "values": {"plasma_frequency_eV": 3.26, "rms_fermi_velocity_1e5_m_per_s": 5.47, "resistivity_times_mean_free_path_1e-16_ohm_m2": 26.0, "lowest_plasma_frequency_eV": 2.93, "highest_plasma_frequency_eV": 3.43, "resistivity_times_mean_free_path_along_best_axis_1e-16_ohm_m2": 23.2, "resistivity_times_mean_free_path_along_worst_axis_1e-16_ohm_m2": 32.5}, "structure": {"cell": {"a": 6.975, "b": 12.052, "c": 7.043, "beta": 109.17}, "sites": [["Y", "4i", 0.2527, 0, 0.7654], ["Y", "8j", 0.2434, 0.1655, 0.2348], ["Zn", "2a", 0, 0, 0], ["Se", "2d", 0, 0.5, 0.5], ["Se", "4h", 0, 0.1688, 0.5], ["S", "4g", 0, 0.334, 0]], "relaxed_in": "r²SCAN", "starting_structure": "a calculated one from the Alexandria database"}, "ground_state": {"method": "r²SCAN", "program": "dft", "energy_above_hull_meV_per_atom": 0, "magnetic_order": "none"}, "notes_on_the_results": {"notes": ["The plasma frequency is 3.43 eV along b, 3.40 at 14° from a and 2.93 at 14° from the normal to the ab plane, with a root mean square of 3.26. On their own k-mesh, these sums have 0.32 states per eV and atom at the Fermi level.", "The resistivity times λ is 23.2 × 10⁻¹⁶ Ω m² along b, 24.2 at 19° from a and 32.5 at 19° from the normal to the ab plane, with a harmonic mean of 26.0."]}, "run_times": {"this_property": ["r²SCAN single point with band energies, 5 runs (12 atoms, 180 k-points): from 16 s (bands at 84 k-points) to 40 s (bands at 320 k-points) on 16 vCPUs (AMD EPYC), summing to 2.5 min.", "BoltzTraP2, band interpolation and Boltzmann transport, 3 runs (12 atoms): from 5 s (6 bands, 84 irreducible k-points) to 5 s (5 bands, 595 irreducible k-points) on 4 vCPUs (AMD EPYC), summing to 15 s.", "Together these used 40 vCPU-minutes."]}}